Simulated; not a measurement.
{"formula": "BaLa2PtO5", "space_group": "P4/mbm", "property": "Bader charges", "method": {"name": "r²SCAN, with Bader's analysis of the density", "program": "our DFT code", "known_error": "In our tests on over 100 crystals, our DFT code's and VASP's mean charges of an element differed by 0.01 e in the median, and by about 0.3 e at most, in perchlorates, where our DFT code's match a calculation with all the electrons."}, "notes": ["Sites are numbered by element in the order of the structure's list, and are given only where an element's atoms differ by 0.05 e or more.", "A Bader charge is not an oxidation state: in a salt it's usually smaller, and in an alloy it also counts how the atoms share the space.", "Our own script averages the atoms' charges, and gives any maximum of the density on a bond between two like atoms of a non-metal or metalloid to those atoms.", "The values leave out spin–orbit coupling.", "The remaining notes are on the crystal's structure and ground state.", "In our tests on compounds of Rh, Ir, Pd, Pt or Au with oxygen or a halogen, the gap in r²SCAN was typically 30 to 50% narrower than HSE06's, which may itself be too wide.", "With spin–orbit coupling a gap in r²SCAN is usually too narrow, so it needn't be nearer the real one than the gap without."], "values": {"mean_charges_e": {"Ba": 1.56, "La": 2.08, "Pt": 0.7, "O": -1.28}, "charges_of_unlike_sites_e": {"O1": -1.41, "O2": -1.25}, "mean_basin_volumes_Å3": {"Ba": 23.6, "La": 17.3, "Pt": 19.1, "O": 12.9}}, "structure": {"cell": {"a": 6.908, "c": 5.945}, "sites": [["Ba", "2a", 0, 0, 0], ["La", "4h", 0.1753, 0.6753, 0.5], ["Pt", "2d", 0, 0.5, 0], ["O", "2b", 0, 0, 0.5], ["O", "8k", 0.3586, 0.8586, 0.2465]], "relaxed_in": "r²SCAN", "starting_structure": "a measured one from the Crystallography Open Database"}, "ground_state": {"method": "r²SCAN", "program": "our DFT code", "energy_above_hull_meV_per_atom": 0, "magnetic_order": "none"}, "run_times": {"this_property": ["Our DFT code, r²SCAN single point with Bader charges (18 atoms, 128 k-points): 15 s on 4 vCPUs (AMD EPYC)."]}}